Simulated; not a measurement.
{"subject": "A step of wet etching: the In–O bond of In(OH)₂(H₂O)–OIn(OH)₂(H₂O), attacked in water by HF with H₃O⁺, with 3 further water molecules", "context": "The cluster is a free molecule that stands for one site of In₂O₃, with no lattice to hold it. A metal starts with at most four neighbours here, fewer than it has in many solids, and so may react far more easily than its film. Its levels include its uptake of water, which is taken to be fast, so they aren't like for like with a nonmetal's. It can take up only the case's own few waters, which it shares with any second metal, so it may still have too few. The etchant is met in acidified HF. Clusters and etchants are crossed systematically, so this needn't be a workable etch, and one step's rate isn't a film's etch rate.", "cluster_smiles": "[OH][In]([OH])(<-[OH2])[O:2][In:1]([OH])([OH])<-[OH2]", "etchant_smiles": "[FH:3].[OH3+]", "numbered_atoms": "1 is the centre, 2 leaves it, and 3 or an atom like it attacks. Protons on N, O, S and halogens are free to move, so the names are of the starting forms.", "total_charge": 1, "method": {"search": "A learned potential (OrbMol-v2), with a correction for the solvent that we fitted to DFT, searched at random for the complexes, intermediates and saddles, with protons passing directly or by way of the other molecules. It kept only paths on which the named etchant breaks the named bond, though a water may bind the centre too, and which leave the cluster's other bonds whole. So an attack by another of the molecules, on another bond or on a capping group may be faster. It also left out structures with a further bridge to a metal, which can be much lower. Most of that search ran on a quicker network that we taught to copy the potential, which then refined the lowest. A second search tried more of the waters on each metal, and other ways of sharing them and their protons, at the minima and saddles of the likelier paths, and a third did so again at those that then seemed to decide the barrier. DFT converged those that seemed clearly lower, and ωB97M-V chose among them. B3LYP-D4 binds each of a metal's ligands about 10 kJ/mol more weakly than ωB97M-V. That, and its liking for H₃O⁺, were then allowed for in choosing those forms, the paths and the side wells. All structures are closed shells, so no path by way of radicals, or of the solid's own electrons and holes, was searched.", "structures_and_vibrations": "B3LYP-D4 in PySCF, in a C-PCM continuum of water with SMD's radii (but at least 2 Å for metals), then converged the lowest candidates, followed each saddle downhill to both its ends by relaxations in short steps, and gave the vibrations, by differences of its forces. Its basis is def2-SVP on H to F, and def2-TZVP on heavier atoms without the main groups' f functions, with diffuse functions on N, chalcogens and halogens. Every structure, vibration and energy here is from DFT or beyond. ", "energies": "Final energies are single points by PySCF, in the def2-TZVPD basis with density fitting, in SMD's continuum of water at 25 °C, with SMD18's radii for Br and I and at least 2 Å for each metal. Elements past Kr have def2's scalar-relativistic core potentials, and there is no other relativity, no spin–orbit coupling and no counterpoise correction. The second continuum is C-PCM, with 1.2 times the van der Waals radii (1.32 Å for H, and at least 2.4 Å for metals) and no surface tensions. The values in a vacuum are on the same structures. There most ions with two or more negative charges don't bind their last electrons, which only the basis holds in. CCSD(T) is a composite estimate of its basis limit in a vacuum, with ωB97M-V's solvation energy added: Hartree–Fock in quadruple zeta, MP2's correlation extrapolated from triple and quadruple zeta (both by PySCF), and Psi4's DLPNO-CCSD(T) less its local MP2 in triple zeta, with its normal cut-offs, but for a tight one on pairs and looser ones on triples. The bases are jun-cc-pV(n+d)Z for H, B to F and Al to Cl, cc-pwCVnZ for the d block, and aug-cc-pwCVnZ less its highest diffuse shell for the heavier p block, with core potentials from Cu on. The d block's outer cores and the heavier p block's d shells are correlated, and other cores are frozen. On 14 small reactions of ours, the local approximation was 0.014 eV (0.6% of their mean size) from canonical CCSD(T) on average, and at most 0.04 eV (3%), and bound every complex a little too weakly.", "charges_and_bond_orders": "Charges, Wiberg's bond orders (both in intrinsic atomic orbitals) and frontier levels are ωB97M-V's in SMD. Atoms are numbered by their lines in that point's own structure, and angles are in degrees.", "free_energies": "A free energy adds to each method's energy the zero-point and thermal terms of a rigid rotor and harmonic oscillator, with Grimme's free-rotor entropy for soft modes, at 1 mol/L. Each state is the lowest arrangement that was found for it, with no symmetry number or entropy of conformers, so values are for one bond. Changes of conformer and of hydrogen bonds, the moves of protons away from an intermediate's centre or within the reactants' and products' complexes, and a metal's uptake of water are all taken to be fast.", "barriers_and_rates": "The barrier is the largest rise in free energy along the path, from the separate reactants, their complex, or any intermediate that is reached before that rise's top. B3LYP-D4, with estimated thermal terms, judges which minima off the path are so reached. But where such a minimum seemed deep enough to raise the barrier, and its way in lay within about 30 kJ/mol of that top, ωB97M-V at 25 °C settles it for all methods. Every method's barrier is along the path that is lowest by ωB97M-V, which needn't be its own lowest. Rates are Eyring's, with no tunnelling or recrossing. The continuum is that of pure water at 25 °C at every temperature, which is a rough stand-in for a hot or concentrated bath, and its own entropy is counted in the energy. Bringing molecules together costs a gas's entropy here, so a barrier from the separate reactants probably grows too fast with temperature, by roughly 15 kJ/mol in 100 K, and these rates give no reliable activation energy."}, "known_errors": "These calculations missed their check against measurements, in every method. On 31 measured rates of molecules in water, ωB97M-V's barriers are 13 kJ/mol (17%) off on average, which is over a hundredfold in rate. It orders 49 of 53 clearly different pairs of molecules' rates rightly, but its differences are about as far off as the measured ones are large. Against 19 etch rates of Si, Ge and their compounds, each taken as one site's barrier, it's 27 kJ/mol (30%) off, and orders only 16 of 21 clear pairs rightly, so it doesn't predict selectivities. Its 22 activation energies are 30 kJ/mol (51%) too low on average. No molecule tested an oxidation, fluoride's attack on Si, or any bond of Si or Ge but Si–O, and nothing tested HfO₂, ZrO₂, a low-k film or any III–V compound but AlN. For metals, ωB97M-V's barriers are 15 kJ/mol (29%) too low on average for eight exchanges on dissolved Al and Ga. Against nine etch rates of metals' oxides they are 44 (54%) too low, and order only 8 of 14 clear pairs rightly. In our own tests, three new searches in place of the one, with an earlier and less thorough way of following them up, moved 102 barriers by 4 kJ/mol (6%) on average, 13 of them by over 10, and by at most 26. Converging and vibrating the structures again in a triple-zeta basis on every atom moved 21 smaller cases' barriers by 1.2 kJ/mol (1.4%) on average, and by at most 4. The forces leave out the grid's response. Adding it, on a finer grid, moved 34 structures' free energies by 0.3 kJ/mol on average (0.4% of a typical barrier), and by at most 3.", "separate_reactants": {"about": "The zero of every level is the cluster alone at 1 mol/L, and the etchant together with its waters at 1 mol/L, each in the continuum. That leaves out the coming together of HF and H₃O⁺ from a dilute bath, whose free energy is +21 kJ/mol by ωB97M-V at 1 mol/L, from three waters round each. The cluster's form has OH(In) and OH(In)(In) in place of the named form's O(In)(In) and OH₂(In), since none was found that is clearly lower by ωB97M-V. Its metal has taken up no more water there, so the other levels include any that it then binds.", "cluster": {"centre": "In6", "centre's_charge": 1.66, "centre's_neighbours": [{"atoms": "In6–O5", "group": "OH(In), which leaves", "length_ang": 2.16, "bond_order": 0.38, "charge": -0.91, "hydrogen_bonds_accepted": 0}, {"atoms": "In6–O7", "group": "OH", "length_ang": 2.063, "bond_order": 0.56, "charge": -0.96, "hydrogen_bonds_accepted": 1, "angle_from_the_leaving_atom": 94}, {"atoms": "In6–O8", "group": "OH", "length_ang": 2.091, "bond_order": 0.5, "charge": -0.92, "hydrogen_bonds_accepted": 1, "angle_from_the_leaving_atom": 99}, {"atoms": "In6–O9", "group": "OH", "length_ang": 2.041, "bond_order": 0.64, "charge": -0.98, "hydrogen_bonds_accepted": 0, "angle_from_the_leaving_atom": 112}], "highest_filled_eV": -10.6, "lowest_empty_eV": -0.136}, "etchant_with_its_waters": {"molecules": "HF + H₃O⁺ + 3 H₂O", "highest_filled_eV": -12.274, "imaginary_modes_counted_as_real_per_cm": ["30i"]}}, "mechanism": "binding first: the metal takes a new group, beside its waters or in place of one, and the bond breaks afterwards", "lowest_path_found": [{"point": "the reactants' complex", "molecules": "In₂H₁₈O₁₁²⁺ + F⁻", "free_energy_at_25_C_kJ_per_mol": {"ωB97M-V": -140.1, "PBE0-D3(BJ)": -112.1, "r²SCAN-D4": -139.5, "LC-ωPBE-D3(BJ)": -127.6, "ωB97M-V in C-PCM": -167.3}, "energy_without_thermal_terms_by_ωB97M-V_kJ_per_mol": -215.4, "centre": "In6", "centre's_charge": 1.6, "centre's_neighbours": [{"atoms": "In6–O5", "group": "OH(In), which leaves", "length_ang": 2.162, "bond_order": 0.38, "charge": -0.91, "hydrogen_bonds_accepted": 0}, {"atoms": "In6–O1", "group": "OH₂", "length_ang": 2.299, "bond_order": 0.25, "charge": -0.71, "hydrogen_bonds_accepted": 0, "angle_from_the_leaving_atom": 89}, {"atoms": "In6–O7", "group": "OH", "length_ang": 2.107, "bond_order": 0.48, "charge": -0.93, "hydrogen_bonds_accepted": 1, "angle_from_the_leaving_atom": 89}, {"atoms": "In6–O8", "group": "OH", "length_ang": 2.114, "bond_order": 0.47, "charge": -0.92, "hydrogen_bonds_accepted": 1, "angle_from_the_leaving_atom": 103}, {"atoms": "In6–O13", "group": "OH₂", "length_ang": 2.29, "bond_order": 0.27, "charge": -0.71, "hydrogen_bonds_accepted": 0, "angle_from_the_leaving_atom": 166}, {"atoms": "In6–O14", "group": "OH₂", "length_ang": 2.268, "bond_order": 0.29, "charge": -0.75, "hydrogen_bonds_accepted": 0, "angle_from_the_leaving_atom": 85}]}, {"point": "saddle 1", "what": "Between the two ends of its descents, In6–F10 forms.", "unstable_mode_per_cm": "104i", "that_mode_mostly_changes": ["In6–F10"], "free_energy_at_25_C_kJ_per_mol": {"ωB97M-V": -111.3, "PBE0-D3(BJ)": -73.1, "r²SCAN-D4": -105.8, "LC-ωPBE-D3(BJ)": -91.5, "ωB97M-V in C-PCM": -137.5}, "energy_without_thermal_terms_by_ωB97M-V_kJ_per_mol": -188.7, "centre": "In6", "centre's_charge": 1.59, "centre's_neighbours": [{"atoms": "In6–O5", "group": "OH(In), which leaves", "length_ang": 2.116, "bond_order": 0.42, "charge": -0.88, "hydrogen_bonds_accepted": 0}, {"atoms": "In6–O7", "group": "OH", "length_ang": 2.055, "bond_order": 0.6, "charge": -0.99, "hydrogen_bonds_accepted": 0, "angle_from_the_leaving_atom": 177}, {"atoms": "In6–O8", "group": "OH₂", "length_ang": 2.319, "bond_order": 0.25, "charge": -0.74, "hydrogen_bonds_accepted": 0, "angle_from_the_leaving_atom": 81}, {"atoms": "In6–F10", "group": "F", "length_ang": 2.616, "bond_order": 0.14, "charge": -0.69, "hydrogen_bonds_accepted": 2, "angle_from_the_leaving_atom": 80}, {"atoms": "In6–O12", "group": "OH₂", "length_ang": 2.294, "bond_order": 0.27, "charge": -0.75, "hydrogen_bonds_accepted": 0, "angle_from_the_leaving_atom": 96}, {"atoms": "In6–O13", "group": "OH₂", "length_ang": 2.341, "bond_order": 0.24, "charge": -0.74, "hydrogen_bonds_accepted": 0, "angle_from_the_leaving_atom": 85}, {"atoms": "In6–O14", "group": "OH₂", "length_ang": 2.342, "bond_order": 0.24, "charge": -0.71, "hydrogen_bonds_accepted": 0, "angle_from_the_leaving_atom": 89}], "other_imaginary_modes_counted_as_real_per_cm": ["85i"]}, {"point": "intermediate 1", "what": "an intermediate with the bond whole, and a new group other than water on the metal", "molecules": "In₂H₁₆O₁₀F⁺ + H₂O", "free_energy_at_25_C_kJ_per_mol": {"ωB97M-V": -153.9, "PBE0-D3(BJ)": -123.5, "r²SCAN-D4": -151.0, "LC-ωPBE-D3(BJ)": -140.0, "ωB97M-V in C-PCM": -188.3}, "energy_without_thermal_terms_by_ωB97M-V_kJ_per_mol": -231.0, "centre": "In6", "centre's_charge": 1.62, "centre's_neighbours": [{"atoms": "In6–O5", "group": "OH(In), which leaves", "length_ang": 2.15, "bond_order": 0.38, "charge": -0.9, "hydrogen_bonds_accepted": 0}, {"atoms": "In6–O7", "group": "OH₂", "length_ang": 2.271, "bond_order": 0.28, "charge": -0.73, "hydrogen_bonds_accepted": 0, "angle_from_the_leaving_atom": 84}, {"atoms": "In6–O8", "group": "OH₂", "length_ang": 2.244, "bond_order": 0.3, "charge": -0.76, "hydrogen_bonds_accepted": 0, "angle_from_the_leaving_atom": 98}, {"atoms": "In6–O9", "group": "OH₂", "length_ang": 2.302, "bond_order": 0.25, "charge": -0.71, "hydrogen_bonds_accepted": 0, "angle_from_the_leaving_atom": 85}, {"atoms": "In6–F10", "group": "F", "length_ang": 2.063, "bond_order": 0.45, "charge": -0.72, "hydrogen_bonds_accepted": 0, "angle_from_the_leaving_atom": 168}, {"atoms": "In6–O14", "group": "OH", "length_ang": 2.11, "bond_order": 0.47, "charge": -0.93, "hydrogen_bonds_accepted": 1, "angle_from_the_leaving_atom": 87}], "imaginary_modes_counted_as_real_per_cm": ["103i"]}, {"point": "saddle 2", "what": "Between the two ends of its descents, H17 moves from O12 to O5 and H27 moves from O9 to O12.", "unstable_mode_per_cm": "563i", "that_mode_mostly_changes": ["O12–H17", "O5–H17"], "free_energy_at_25_C_kJ_per_mol": {"ωB97M-V": -102.8, "PBE0-D3(BJ)": -89.7, "r²SCAN-D4": -109.6, "LC-ωPBE-D3(BJ)": -98.3, "ωB97M-V in C-PCM": -121.3}, "energy_without_thermal_terms_by_ωB97M-V_kJ_per_mol": -170.9, "centre": "In6", "centre's_charge": 1.64, "centre's_neighbours": [{"atoms": "In6–O5", "group": "OH₂(In), which leaves", "length_ang": 2.301, "bond_order": 0.25, "charge": -0.76, "hydrogen_bonds_accepted": 0}, {"atoms": "In6–O7", "group": "OH₂", "length_ang": 2.206, "bond_order": 0.33, "charge": -0.75, "hydrogen_bonds_accepted": 0, "angle_from_the_leaving_atom": 83}, {"atoms": "In6–O9", "group": "OH", "length_ang": 2.099, "bond_order": 0.51, "charge": -0.94, "hydrogen_bonds_accepted": 1, "angle_from_the_leaving_atom": 88}, {"atoms": "In6–F10", "group": "F", "length_ang": 2.065, "bond_order": 0.45, "charge": -0.72, "hydrogen_bonds_accepted": 0, "angle_from_the_leaving_atom": 171}, {"atoms": "In6–O11", "group": "OH₂", "length_ang": 2.289, "bond_order": 0.26, "charge": -0.71, "hydrogen_bonds_accepted": 0, "angle_from_the_leaving_atom": 83}, {"atoms": "In6–O14", "group": "OH₂", "length_ang": 2.222, "bond_order": 0.31, "charge": -0.75, "hydrogen_bonds_accepted": 0, "angle_from_the_leaving_atom": 90}], "other_changing_bonds": [{"atoms": "O5–H17", "length_ang": 1.175, "bond_order": 0.45}, {"atoms": "O12–H17", "length_ang": 1.252, "bond_order": 0.38}]}, {"point": "intermediate 2", "what": "an intermediate with the bond whole, and a new group other than water on the metal", "molecules": "In₂H₁₆O₁₀F⁺ + H₂O", "free_energy_at_25_C_kJ_per_mol": {"ωB97M-V": -110.3, "PBE0-D3(BJ)": -85.0, "r²SCAN-D4": -110.6, "LC-ωPBE-D3(BJ)": -97.2, "ωB97M-V in C-PCM": -134.0}, "energy_without_thermal_terms_by_ωB97M-V_kJ_per_mol": -184.0, "centre": "In6", "centre's_charge": 1.61, "centre's_neighbours": [{"atoms": "In6–O5", "group": "OH₂(In), which leaves", "length_ang": 2.437, "bond_order": 0.17, "charge": -0.69, "hydrogen_bonds_accepted": 0}, {"atoms": "In6–O7", "group": "OH₂", "length_ang": 2.319, "bond_order": 0.24, "charge": -0.72, "hydrogen_bonds_accepted": 0, "angle_from_the_leaving_atom": 81}, {"atoms": "In6–O8", "group": "OH₂", "length_ang": 2.243, "bond_order": 0.3, "charge": -0.76, "hydrogen_bonds_accepted": 0, "angle_from_the_leaving_atom": 94}, {"atoms": "In6–O9", "group": "OH", "length_ang": 2.095, "bond_order": 0.51, "charge": -0.93, "hydrogen_bonds_accepted": 1, "angle_from_the_leaving_atom": 83}, {"atoms": "In6–F10", "group": "F", "length_ang": 2.076, "bond_order": 0.44, "charge": -0.73, "hydrogen_bonds_accepted": 0, "angle_from_the_leaving_atom": 172}, {"atoms": "In6–O14", "group": "OH", "length_ang": 2.096, "bond_order": 0.48, "charge": -0.91, "hydrogen_bonds_accepted": 1, "angle_from_the_leaving_atom": 78}]}, {"point": "saddle 3", "what": "Between the two ends of its descents, In6–O5 breaks.", "unstable_mode_per_cm": "82i", "that_mode_mostly_changes": ["O5–In6"], "free_energy_at_25_C_kJ_per_mol": {"ωB97M-V": -107.8, "PBE0-D3(BJ)": -82.7, "r²SCAN-D4": -105.9, "LC-ωPBE-D3(BJ)": -96.4, "ωB97M-V in C-PCM": -129.4}, "energy_without_thermal_terms_by_ωB97M-V_kJ_per_mol": -176.2, "centre": "In6", "centre's_charge": 1.62, "centre's_neighbours": [{"atoms": "In6–O5", "group": "OH₂(In), which leaves", "length_ang": 2.594, "bond_order": 0.12, "charge": -0.68, "hydrogen_bonds_accepted": 0}, {"atoms": "In6–O7", "group": "OH₂", "length_ang": 2.323, "bond_order": 0.25, "charge": -0.71, "hydrogen_bonds_accepted": 0, "angle_from_the_leaving_atom": 81}, {"atoms": "In6–O8", "group": "OH", "length_ang": 2.087, "bond_order": 0.5, "charge": -0.91, "hydrogen_bonds_accepted": 1, "angle_from_the_leaving_atom": 82}, {"atoms": "In6–O9", "group": "OH", "length_ang": 2.086, "bond_order": 0.5, "charge": -0.93, "hydrogen_bonds_accepted": 1, "angle_from_the_leaving_atom": 70}, {"atoms": "In6–F10", "group": "F", "length_ang": 2.06, "bond_order": 0.45, "charge": -0.72, "hydrogen_bonds_accepted": 0, "angle_from_the_leaving_atom": 168}, {"atoms": "In6–O14", "group": "OH₂", "length_ang": 2.224, "bond_order": 0.31, "charge": -0.76, "hydrogen_bonds_accepted": 0, "angle_from_the_leaving_atom": 95}], "other_changing_bonds": [{"atoms": "In2–O5", "length_ang": 2.322, "bond_order": 0.23}]}, {"point": "the products' complex", "molecules": "InH₉O₆ + InH₉O₅F⁺", "free_energy_at_25_C_kJ_per_mol": {"ωB97M-V": -127.0, "PBE0-D3(BJ)": -98.8, "r²SCAN-D4": -126.6, "LC-ωPBE-D3(BJ)": -116.3, "ωB97M-V in C-PCM": -159.9}, "energy_without_thermal_terms_by_ωB97M-V_kJ_per_mol": -185.7, "centre": "In6", "centre's_charge": 1.64, "centre's_neighbours": [{"atoms": "In6–O5", "group": "OH₂(In), which leaves", "length_ang": 3.93, "bond_order": 0, "charge": -0.76, "hydrogen_bonds_accepted": 0}, {"atoms": "In6–O7", "group": "OH₂", "length_ang": 2.306, "bond_order": 0.26, "charge": -0.71, "hydrogen_bonds_accepted": 0}, {"atoms": "In6–O8", "group": "OH₂", "length_ang": 2.197, "bond_order": 0.34, "charge": -0.77, "hydrogen_bonds_accepted": 0}, {"atoms": "In6–O9", "group": "OH", "length_ang": 2.087, "bond_order": 0.49, "charge": -0.92, "hydrogen_bonds_accepted": 1}, {"atoms": "In6–F10", "group": "F", "length_ang": 2.053, "bond_order": 0.45, "charge": -0.72, "hydrogen_bonds_accepted": 0}, {"atoms": "In6–O12", "group": "OH₂", "length_ang": 2.302, "bond_order": 0.25, "charge": -0.71, "hydrogen_bonds_accepted": 0}, {"atoms": "In6–O14", "group": "OH₂", "length_ang": 2.204, "bond_order": 0.33, "charge": -0.77, "hydrogen_bonds_accepted": 0}]}], "barrier": {"at_25_C_kJ_per_mol": {"ωB97M-V": 51.1, "PBE0-D3(BJ)": 40.8, "r²SCAN-D4": 45.1, "LC-ωPBE-D3(BJ)": 43.6, "ωB97M-V in C-PCM": 67.0}, "range_over_the_methods_kJ_per_mol": 26.2, "that_range_as_percent_of_ωB97M-V's_barrier": 51, "by_ωB97M-V_it_runs": "from intermediate 1 to saddle 2", "its_parts_by_ωB97M-V_kJ_per_mol": {"energy_in_a_vacuum": 97.6, "the_continuum": -37.4, "zero_point_energy": -10.2, "thermal_enthalpy": -2.8, "minus_T_times_entropy": 3.9}, "the_same_rise_by_the_structures'_B3LYP-D4_kJ_per_mol": 34.3}, "rates": [{"celsius": 25, "barrier_by_ωB97M-V_kJ_per_mol": 51.1, "log10_of_the_rate_per_second_with_1_mol_per_L_of_etchant_with_its_parts_together": {"ωB97M-V": 3.8, "PBE0-D3(BJ)": 5.6, "r²SCAN-D4": 4.9, "LC-ωPBE-D3(BJ)": 5.2, "ωB97M-V in C-PCM": 1.1}}, {"celsius": 80, "barrier_by_ωB97M-V_kJ_per_mol": 52.0, "log10_of_the_rate_per_second_with_1_mol_per_L_of_etchant_with_its_parts_together": {"ωB97M-V": 5.2, "PBE0-D3(BJ)": 6.9, "r²SCAN-D4": 6.2, "LC-ωPBE-D3(BJ)": 6.4, "ωB97M-V in C-PCM": 2.8}}], "net_reaction": {"about": "That bond's reaction with the neutral reagent, between separate molecules in the continuum with no explicit water, each at 1 mol/L but for water, which is pure. The form of [OH][In]([OH])(<-[OH2])[O][In]([OH])([OH])<-[OH2] that is used has OH(In) and OH(In)(In) in place of the named form's O(In)(In) and OH₂(In), since none was found that is clearly lower by ωB97M-V. Against eight measured equilibria, ωB97M-V's net reactions are 28 kJ/mol (109%) too favourable for the four in which HF replaces a borate's OH, and 6 (47%) off on average for the rest. Against the NBS tables (Wagman et al., J. Phys. Chem. Ref. Data 11, Suppl. 2, 1982), ωB97M-V in SMD hydrates a lone HF 14 kJ/mol (43%) too weakly, and a water 4 kJ/mol (16%) too strongly, which by itself makes the side with HF too high.", "smiles": "F + [OH][In]([OH])(<-[OH2])[O][In]([OH])([OH])<-[OH2] >> [OH][In]([OH])(<-[OH2])[F] + [OH][In]([OH])([OH])<-[OH2]", "free_energy_at_25_C_kJ_per_mol": {"ωB97M-V": -11.5, "PBE0-D3(BJ)": -5.7, "r²SCAN-D4": -6.1, "LC-ωPBE-D3(BJ)": -12.0, "CCSD(T)": -9.9, "ωB97M-V in C-PCM": -0.2}, "energy_without_thermal_terms_by_ωB97M-V_kJ_per_mol": 18.0}, "other_saddles_or_held_points": {"about": "These are the structures' own B3LYP-D4 energies, with no thermal terms, above the reactants' complex. None is on the paths above.", "list": [{"between": ["the products' complex", "intermediate 1"], "is_a_saddle": true, "energy_kJ_per_mol": 29.0, "changing_bonds_ang": ["O–In 3.00", "O–H 1.49", "O–H 1.04"]}]}, "starts_in_the_search": 10868, "doubts": ["Some of these results are doubtful; see the notes after them."], "series": ["M(OH)₂(H₂O)–OM(OH)₂(H₂O), in which what changes is the element M", "In(OH)₂(H₂O) bound to a metal through O, in which what changes is the group that leaves", "In(OH)₂(H₂O)–OIn(OH)₂(H₂O) with each etchant"], "structures_ang": {"the separate cluster": ["O 0.322 1.838 3.271", "In 0.537 1.237 1.348", "O 1.541 2.060 -0.217", "O 1.267 -0.824 1.585", "O -1.245 0.577 0.370", "In -0.916 -0.709 -1.333", "O 0.227 0.681 -2.341", "O 0.391 -2.078 -0.445", "O -2.656 -1.521 -2.023", "H 0.375 2.805 3.319", "H 1.168 1.620 -1.017", "H 0.954 -1.406 0.780", "H 2.234 -0.898 1.639", "H 0.788 0.245 -3.000", "H -0.058 -2.907 -0.220", "H -1.901 0.219 0.989", "H -3.028 -0.939 -2.705"], "the reactants' complex": ["O 0.514 -0.116 3.293", "In -1.316 0.657 -1.472", "O 0.591 0.065 -2.460", "O -2.010 1.413 -3.262", "O -0.794 -0.067 0.459", "In 1.263 -0.117 1.120", "O 1.259 1.989 1.146", "O 2.319 -0.405 -0.689", "O -2.064 -1.474 -1.827", "F -1.295 -2.714 0.251", "O -0.445 2.574 -0.682", "O -3.343 1.195 -0.483", "O 3.224 -0.470 2.250", "O 0.926 -2.345 1.379", "H 0.070 -0.944 3.543", "H 0.933 0.751 -3.056", "H -2.845 1.883 -3.120", "H -0.135 0.588 3.463", "H 2.144 2.348 0.985", "H 2.642 -1.315 -0.764", "H -1.760 -2.070 -1.064", "H -1.707 -1.860 -2.642", "H 4.004 -0.131 1.780", "H 0.060 -2.599 0.906", "H 1.346 -0.140 -1.769", "H 1.631 -2.875 0.973", "H -4.121 0.911 -0.993", "H -3.447 0.794 0.396", "H -1.141 -0.983 0.540", "H 3.254 -0.069 3.135", "H 0.281 2.401 0.031", "H -0.038 3.125 -1.369"], "saddle 1": ["O 1.638 0.102 -2.805", "In 1.049 -1.294 -1.048", "O 2.350 -2.782 -1.663", "O -0.498 -2.024 -2.647", "O -0.441 0.215 -0.646", "In -0.722 1.198 1.206", "O -1.093 2.157 2.986", "O 1.309 2.129 0.584", "O 2.313 -0.306 0.345", "F -1.581 -1.189 1.846", "O -0.178 -2.614 0.312", "O 0.753 -0.083 2.407", "O -2.983 0.677 0.891", "O -1.444 3.087 0.026", "H 1.639 1.040 -2.552", "H 1.912 -3.346 -2.318", "H -0.901 -1.309 -3.167", "H -1.244 -2.501 -2.246", "H -1.785 2.821 2.850", "H 1.724 2.638 1.299", "H 3.230 -0.616 0.312", "H 1.892 1.324 0.441", "H -3.569 1.151 1.503", "H -0.784 3.407 -0.611", "H 2.528 -0.074 -3.153", "H 0.354 -3.205 0.869", "H 1.469 -0.332 1.744", "H 0.198 -0.875 2.538", "H -1.293 -0.030 -1.035", "H -2.824 -0.217 1.291", "H -2.248 2.925 -0.496", "H -0.769 -2.074 0.940"], "intermediate 1": ["O -0.460 -1.756 -2.016", "In 1.272 -0.766 -0.978", "O 0.935 -1.591 0.975", "O 2.730 -2.028 -1.742", "O -0.127 0.818 -0.603", "In -2.036 0.541 0.346", "O -1.052 1.644 2.070", "O -1.522 -1.310 1.505", "O -2.570 2.590 -0.559", "F -3.841 0.709 1.330", "O 1.411 0.615 2.338", "O 2.782 0.740 -0.042", "O 1.588 0.383 -2.973", "O -2.619 -0.552 -1.363", "H -0.528 -2.702 -1.813", "H 1.382 -2.438 1.118", "H 0.322 1.610 -0.273", "H 2.965 -2.679 -1.064", "H -1.541 1.562 2.904", "H -2.041 -2.071 1.198", "H -1.808 3.034 -0.968", "H -2.933 3.229 0.077", "H -0.133 1.291 2.248", "H 1.266 -0.316 1.994", "H -0.533 -1.535 1.315", "H 1.796 0.529 3.223", "H 2.493 0.853 0.897", "H 3.683 0.380 -0.003", "H 2.505 0.365 -3.294", "H 1.350 1.323 -2.916", "H -1.370 -1.333 -1.766", "H -3.364 -1.139 -1.167"], "saddle 2": ["O 2.157 3.433 -0.849", "In 1.304 1.486 0.070", "O 2.535 0.353 -1.160", "O -0.624 1.867 -0.656", "O 0.503 -0.486 0.904", "In -0.520 -2.013 -0.481", "O 1.351 -1.835 -1.637", "O -2.296 2.126 1.421", "O -2.055 -2.173 0.941", "F -1.158 -3.426 -1.846", "O 0.686 -3.529 0.737", "O -1.357 -0.171 2.412", "O 1.858 2.225 1.900", "O -1.464 -0.349 -1.611", "H 2.033 3.509 -1.810", "H 2.831 0.853 -1.936", "H -0.329 -0.265 1.703", "H 1.772 4.243 -0.473", "H 1.848 -0.934 -1.504", "H -1.721 2.095 0.606", "H -2.917 -2.167 0.499", "H -1.797 0.675 2.110", "H -0.628 2.610 -1.280", "H 1.356 -4.009 0.220", "H -3.207 2.085 1.094", "H 0.137 -4.213 1.156", "H -1.842 -0.931 1.944", "H 1.212 -1.943 -2.591", "H 1.520 1.638 2.593", "H 1.226 -0.939 1.372", "H -1.270 -0.387 -2.561", "H -1.147 0.573 -1.287"], "intermediate 2": ["O 1.758 2.832 0.261", "In 1.675 0.866 -0.338", "O 1.774 -1.160 -0.788", "O 0.551 1.212 -2.233", "O -0.477 0.677 0.622", "In -2.074 -0.878 -0.362", "O -3.550 0.549 0.718", "O -0.493 -2.143 -1.327", "O -1.884 -1.851 1.484", "F -3.619 -1.987 -1.193", "O 3.786 1.058 -1.234", "O 2.404 0.265 1.771", "O 0.017 -0.683 2.808", "O -1.874 0.574 -1.860", "H 1.711 3.406 -0.518", "H 2.216 -1.645 -0.075", "H -0.888 1.557 0.681", "H 0.900 0.684 -2.969", "H -4.155 0.091 1.326", "H -0.517 -3.061 -1.015", "H -1.813 -2.807 1.341", "H -0.706 -1.265 2.393", "H -4.120 1.043 0.106", "H 3.967 0.464 -1.982", "H 0.450 -1.781 -1.094", "H 4.016 1.951 -1.542", "H 2.682 1.030 2.302", "H 1.653 -0.144 2.267", "H -0.301 -0.424 3.685", "H -0.336 0.362 1.565", "H -2.304 0.274 -2.675", "H -0.449 0.937 -2.127"], "saddle 3": ["O 2.864 1.119 1.227", "In 1.627 0.682 -0.363", "O 1.984 -1.533 -0.373", "O 0.450 0.343 -2.049", "O -0.024 0.159 1.184", "In -1.774 -1.594 0.414", "O -2.025 -1.812 2.712", "O -0.091 -2.827 0.399", "O -2.637 0.302 0.518", "F -3.355 -2.896 0.189", "O 3.383 1.094 -1.806", "O 0.747 2.777 -0.341", "O -1.875 2.580 -0.611", "O -1.469 -1.254 -1.763", "H 3.782 0.914 0.994", "H 2.726 -1.792 0.196", "H -0.788 0.771 1.244", "H 0.100 1.178 -2.393", "H -1.354 -1.318 3.214", "H 0.060 -3.200 1.281", "H -3.335 0.347 1.188", "H -2.113 2.547 -1.550", "H -1.960 -2.729 3.031", "H 3.098 1.267 -2.720", "H 1.165 -2.068 -0.041", "H 3.937 1.853 -1.555", "H 0.933 3.264 0.478", "H -0.257 2.734 -0.428", "H -2.204 1.718 -0.221", "H 0.316 0.041 2.087", "H -1.237 -2.070 -2.233", "H -0.672 -0.595 -1.910"], "the products' complex": ["O 3.662 1.120 1.150", "In 1.975 1.005 -0.064", "O 1.907 -1.094 -0.447", "O 0.301 1.459 -1.263", "O 0.559 1.054 1.683", "In -1.947 -1.486 0.036", "O -4.112 -0.865 -0.460", "O 0.012 -2.287 0.625", "O -1.803 0.183 1.282", "F -2.377 -3.165 -1.063", "O 3.344 1.301 -1.958", "O -2.793 -2.638 1.841", "O 2.151 3.363 0.096", "O -1.203 -0.472 -1.774", "H 4.041 0.233 1.238", "H 2.743 -1.514 -0.196", "H 0.898 0.582 2.460", "H 0.574 1.896 -2.083", "H -4.366 -1.027 -1.385", "H 0.145 -2.258 1.586", "H -2.363 0.906 0.960", "H 2.590 3.657 0.911", "H -4.292 0.077 -0.304", "H 2.864 1.187 -2.795", "H 0.842 -1.777 0.186", "H 3.733 2.190 -2.006", "H -3.434 -3.334 1.615", "H -3.248 -2.062 2.479", "H 1.284 3.802 0.098", "H -0.395 0.697 1.514", "H -0.740 -1.070 -2.381", "H -0.549 0.335 -1.580"]}, "notes_on_the_results": {"doubts": ["For intermediate 1: a further imaginary mode of 103i cm⁻¹ remained, though it was pushed along that mode and relaxed again."]}, "run_times": ["search by a learned potential (OrbMol-v2) plus a model of solvation (32 atoms): 938 s on 32 vCPUs (AMD EPYC).", "convergence of saddles, with the descents to their ends, by B3LYP-D4 in C-PCM water, in PySCF, 10 runs (32 atoms): 590 to 1,213 s each on 16 vCPUs (AMD EPYC, Intel Xeon).", "relaxation of the lowest candidates by B3LYP-D4 in C-PCM water, in PySCF, 10 runs (32 atoms): 210 to 979 s each on 16 vCPUs (AMD EPYC, Intel Xeon).", "search by a learned potential (OrbMol-v2) plus a model of solvation, 7 runs (15 to 32 atoms): 74 to 2,543 s each on 16 vCPUs (AMD EPYC, Intel Xeon).", "vibrations by B3LYP-D4 in C-PCM water, in PySCF, 8 runs (32 atoms): 1,028 to 1,779 s each on 32 vCPUs (AMD EPYC, Intel Xeon).", "def2-TZVPD single points in PySCF, in four functionals in SMD water, and in ωB97M-V also in C-PCM and a vacuum, 17 runs (32 atoms): 860 to 1,590 s each on 8 vCPUs (AMD EPYC, Intel Xeon).", "relaxation of the lowest candidates by B3LYP-D4 in C-PCM water, in PySCF, 2 runs (17 atoms): 216 to 218 s each on 8 vCPUs (AMD EPYC, Intel Xeon).", "vibrations by B3LYP-D4 in C-PCM water, in PySCF, 2 runs (17 atoms): 328 to 355 s each on 16 vCPUs (AMD EPYC).", "def2-TZVPD single points in PySCF, in four functionals in SMD water, and in ωB97M-V also in C-PCM and a vacuum, 6 runs (2 to 17 atoms): 11 to 475 s each on 4 vCPUs (AMD EPYC).", "relaxation of the lowest candidates by B3LYP-D4 in C-PCM water, in PySCF, 9 runs (2 to 15 atoms): 12 to 165 s each on 4 vCPUs (AMD EPYC, Intel Xeon).", "vibrations by B3LYP-D4 in C-PCM water, in PySCF, 4 runs (2 to 15 atoms): 7 to 311 s each on 4 vCPUs (AMD EPYC).", "search by a learned potential (OrbMol-v2) plus a model of solvation, 3 runs (2 to 10 atoms): 11 to 211 s each on 4 vCPUs (AMD EPYC)."]}